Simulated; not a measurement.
{"formula": "Fe2P2O7·2H2O", "space_group": "P2_1/c", "property": "effective masses", "method": {"name": "r²SCAN+U without spin–orbit coupling or phonons, as the bare bands' conductivity masses, averaged over each edge's carriers at 300 K", "program": "The DFT code and BoltzTraP2 26.3.1"}, "notes": ["A carrier's mass is the harmonic mean over directions.", "The distance to the next band is the least at one k-point, among the states within 0.1 eV of the edge.", "The moments are held in their order, which a real crystal may have lost at 300 K. Another order, even of nearly the same energy, can halve or double a heavy mass.", "Values are capped at 50 mₑ. A heavier mass is only rough, and the interpolation's noise can make it far too light.", "These masses can depend strongly on the U, and with the same U two codes differed by a quarter in one of our tests. Real carriers in such a crystal may hop as small polarons, which are left out.", "The remaining notes are on the crystal's structure and ground state.", "In our tests on oxides, the gap in r²SCAN with a U missed measured ones by 0.5 eV on average, and was about as often too wide as too narrow.", "r²SCAN+U can choose the wrong magnetic order, or give one to a crystal that really has none."], "caution": "Some of these results are doubtful; see the notes after them.", "structure": {"cell": {"a": 6.461, "b": 14.2, "c": 9.271, "beta": 127.66}, "sites": [["Fe", "4e", 0.1864, 0.1107, 0.4209], ["Fe", "4e", 0.2875, 0.7458, 0.8418], ["H", "4e", 0.0158, 0.5503, 0.6825], ["H", "4e", 0.1617, 0.0243, 0.7639], ["H", "4e", 0.3506, 0.601, 0.5222], ["H", "4e", 0.4578, 0.1723, 0.8254], ["P", "4e", 0.1551, 0.1875, 0.0814], ["P", "4e", 0.3827, 0.5848, 0.1449], ["O", "4e", 0.047, 0.5032, 0.2873], ["O", "4e", 0.0665, 0.2018, 0.1996], ["O", "4e", 0.064, 0.6623, 0.6146], ["O", "4e", 0.1913, 0.6433, 0.1516], ["O", "4e", 0.3309, 0.2311, 0.6063], ["O", "4e", 0.3353, 0.0944, 0.1582], ["O", "4e", 0.3202, 0.019, 0.6267], ["O", "4e", 0.4224, 0.6239, 0.0101], ["O", "4e", 0.4742, 0.6507, 0.5527]], "relaxed_in": "r²SCAN+U (U = 2.5 eV on Fe)", "starting_structure": "a measured one from the Crystallography Open Database"}, "values": {"electron_mass_mₑ": "over 50", "electron_masses_by_direction_mₑ": {"at 7° from the normal to the bc plane": 47, "along b": "over 50", "at 7° from c": "over 50"}, "electron_density_of_states_mass_mₑ": 18, "effective_density_of_conduction_states_at_300_K_per_cm3": 1.9e+21, "distance_to_the_next_conduction_band_of_its_spin_eV": 0.0, "hole_mass_mₑ": "over 50", "hole_masses_by_direction_mₑ": {"at 7° from the normal to the bc plane": "over 50", "along b": "over 50", "at 7° from c": "over 50"}, "hole_density_of_states_mass_mₑ": 27, "effective_density_of_valence_states_at_300_K_per_cm3": 3.6e+21, "distance_to_the_next_valence_band_of_its_spin_eV": 0.0}, "ground_state": {"method": "r²SCAN+U", "program": "dft", "energy_above_hull_meV_per_atom": 0, "magnetic_order": "antiferromagnetic"}, "notes_on_the_results": {"notes": ["Electrons: 46.6 mₑ at 7° from the normal to the bc plane, 460 along b and 1200 at 7° from c, with a harmonic mean of 120. Their density-of-states mass, with all bands and valleys, is 18.0 mₑ. At the edge's own wavevector, the next band of its spin lies 0.02 eV higher. Among the states within 0.1 eV of the edge, that vertical distance falls to zero.", "Holes: 150 mₑ at 7° from the normal to the bc plane, 510 along b and 2800 at 7° from c, with a harmonic mean of 340. Their density-of-states mass, with all bands and valleys, is 27.3 mₑ. At the edge's own wavevector, the next band of its spin lies 0.01 eV lower. Among the states within 0.1 eV of the edge, that vertical distance falls to zero.", "The magnetic cell is twice as large as the crystal's primitive cell. That folds the bands, so the next band can be the same one, brought from another wavevector.", "The interpolation failed our checks on a uniform k-mesh of 40 points, so these masses are from one of 120, with any finer points near the band edges.", "A check of the slopes at some points suggests that the interpolation makes the holes about 13% too heavy."], "on_the_method": {"known_error": "We have no test on magnets or on bands as narrow as its electrons' and holes', whose masses depend strongly on the functional and the U, and whose real carriers often hop as small polarons."}}, "run_times": {"this_property": ["r²SCAN+U single point with band energies, 14 runs (136 atoms, 32 k-points, spin-polarised): from 1.7 min (bands at 1 k-point) to 15 min (bands at 160 k-points) on 16 vCPUs (AMD EPYC), summing to 2.3 h.", "BoltzTraP2, band interpolation and Boltzmann transport, 2 runs (136 atoms, 52 bands): 6 s (54 irreducible k-points) and 8 s (301 irreducible k-points) on 4 vCPUs (AMD EPYC).", "Together these used 36 vCPU-hours."]}}